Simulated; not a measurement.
{"formula": "Rb2BaTa2O7", "space_group": "I4/mmm", "property": "relaxed structure and formation energy", "method": {"name": "r²SCAN", "program": "dft", "known_error": "On oxides and halides in our tests, it missed measured formation enthalpies by 0.07 eV per atom and volumes by 1% on average. Its competing phases and elements may have used any of our builds. Put on one zero, their energies agreed within 0.13 meV per atom in nine of ten, but about one magnetic run in fifty ended in another state."}, "notes": ["A learned potential took the relaxation's first steps, and DFT finished it. No distortion of lower symmetry was looked for, except any that an order of spins or orbitals brings, so the crystal may be unstable against one.", "The values with spin–orbit coupling rest on a further run, with no atom moved. All the others leave it out.", "The hull is built from a list of measured and predicted phases of these elements, in the same method. Most of those were relaxed by a learned potential and then loosely by DFT, which in a few left the potential's cell as it was.", "In our tests the cohesive energies of 22 transition metals missed by 0.4 eV per atom on average, and a compound carries its elements' errors in proportion.", "A label such as O1 counts that element's sites, in the structure's order.", "The formation energy is relative to bcc Rb, bcc Ba, bcc Ta and O₂ molecules.", "Our list of phases has no other structure of this formula, so none was compared.", "The gap in r²SCAN is typically 20 to 30% too narrow, by our tests."], "values": {"formation_energy_eV_per_atom": -2.97, "energy_above_hull_meV_per_atom": 0, "cohesive_energy_eV_per_atom": 6.25, "band_gap_eV": 2.6, "gap_is_direct": false, "least_direct_gap_eV": 2.95, "density_g_per_cm3": 7.03, "volume_Å3_per_atom": 15.4, "magnetic_order": "none", "formation_energy_with_spin_orbit_eV_per_atom": -2.967, "band_gap_with_spin_orbit_eV": 2.58, "least_direct_gap_with_spin_orbit_eV": 2.88, "dimensions_of_bonding": 3, "is_polar": false, "nearest_neighbours_Å": {"Ta–O": 1.84, "Ba–O": 2.84, "Rb–O": 2.88}, "neighbours": {"Rb": "9 O (4 at 2.88, 1 at 2.98 and 4 at 3.12 Å)", "Ba": "12 O (8 at 2.84 and 4 at 2.85 Å) [BaO₁₂ cuboctahedron]", "Ta": "6 O (1 at 1.84, 4 at 2.02 and 1 at 2.16 Å) [TaO₆ octahedron, uneven bonds, angles 86 to 94°]", "O1": "2 Ta at 2.16 Å (180° apart) and 4 Ba at 2.85 Å", "O2": "1 Ta at 1.84 Å and 5 Rb (4 at 2.88 and 1 at 2.98 Å)", "O3": "2 Ta at 2.02 Å (171° apart), 2 Ba at 2.84 Å and 2 Rb at 3.12 Å"}, "shortest_distances_of_other_pairs_Å": {"Ba–Ta": 3.58, "Rb–Ta": 3.62, "Rb–Rb": 3.85}, "lowest_mixture_of_other_formulas": [{"formula": "Rb8Ta6O19", "space_group": "I4/m", "share_of_atoms": 0.44, "formation_energy_eV_per_atom": -2.759, "structure_is_from": "the Materials Project"}, {"formula": "Ba5Ta4O15", "space_group": "P-3m1", "share_of_atoms": 0.4, "formation_energy_eV_per_atom": -3.315, "structure_is_from": "the Materials Project"}, {"formula": "Rb3TaO4", "space_group": "Pnma", "share_of_atoms": 0.16, "formation_energy_eV_per_atom": -2.416, "structure_is_from": "Alexandria"}], "energy_above_that_mixture_meV_per_atom": -43}, "structure": {"cell": {"a": 4.031, "c": 22.737}, "sites": [["Rb", "4e", 0, 0, 0.1931], ["Ba", "2a", 0, 0, 0], ["Ta", "4e", 0, 0, 0.405], ["O", "2b", 0, 0, 0.5], ["O", "4e", 0, 0, 0.3239], ["O", "8g", 0, 0.5, 0.0881]], "relaxed_in": "r²SCAN", "before_relaxation": {"source": "a calculated one, made by putting other elements into a structure from the Materials Project or the Crystallography Open Database and relaxing it with the learned potential PET-OMat", "space_group": "I4/mmm", "cell": {"a": 4.072, "c": 22.905}, "sites": [["Rb", "4e", 0, 0, 0.1928], ["Ba", "2a", 0, 0, 0], ["Ta", "4e", 0, 0, 0.4052], ["O", "2b", 0, 0, 0.5], ["O", "4e", 0, 0, 0.3239], ["O", "8g", 0, 0.5, 0.088]]}}, "notes_on_the_results": {"notes": ["Through its 12 O, Ba shares faces with 4 Ba and 8 Ta, and corners with 4 Ba. Through its 6 O, Ta shares faces with 4 Ba, and corners with 5 Ta (Ta–O–Ta 171 to 180°). That count leaves out Rb.", "The relaxed crystal is itself among the listed phases, one from OQMD.", "No moments survive from a start with parallel spins.", "The band gap is indirect, from the zone-boundary point k = (0.5, 0.5, 0) to Γ. The least direct gap lies at the zone-boundary point k = (0, 0, 1). Here k is in the reciprocal axes of the conventional cell."]}, "run_times": {"relaxation_and_ground_state": ["r²SCAN single point, 3 runs (12 atoms): from 7 s (49 k-points) to 12 s (243 k-points) on 4 vCPUs (Intel Xeon 6975P-C), summing to 30 s.", "r²SCAN relaxation (12 atoms, 49 k-points, 6 steps): 17 s on 4 vCPUs (Intel Xeon Platinum 8175M).", "r²SCAN single point with band energies, 2 runs (12 atoms, 49 k-points): 6 s (bands at 14 k-points) and 13 s (bands at 52 k-points) on 4 vCPUs.", "r²SCAN+SOC single point with band energies (12 atoms, 49 k-points, bands at 9 k-points): 20 s on 4 vCPUs (Intel Xeon Platinum 8175M).", "Together these used 5.7 vCPU-minutes."]}}